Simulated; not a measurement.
{"formula": "BaCeCuTeSe2", "space_group": "Cmcm", "property": "relaxed structure and formation energy", "method": {"name": "r²SCAN+rVV10", "program": "dft"}, "notes": ["A learned potential took the relaxation's first steps, and DFT finished it. No distortion of lower symmetry was looked for, except any that an order of spins or orbitals brings, so the crystal may be unstable against one.", "The values with spin–orbit coupling rest on a further run, with no atom moved and the spins started along c. All the others leave it out.", "The hull is built from a list of measured and predicted phases of these elements, in the same method. Most of those were relaxed by a learned potential and then loosely by DFT, which in a few left the potential's cell as it was.", "In our tests the cohesive energies of 22 transition metals missed by 0.4 eV per atom on average, and a compound carries its elements' errors in proportion.", "Our list of phases has no other structure of this formula, so none was compared.", "r²SCAN leaves the 4f electron of trivalent Ce at the Fermi level, which can make an insulator a metal. A partly filled 4f shell has several states in r²SCAN, and a calculation can end in one that is up to 0.1 eV per atom above the lowest.", "Its gap is called direct or indirect in the zone of the magnetic cell, which is twice as large as the crystal's primitive cell and folds its bands.", "Beside the open 4f shell of trivalent Ce, Eu or Yb, the gap in r²SCAN+rVV10 usually opens at the 4f levels, and was 4 to 8 times too narrow in our tests on five oxides.", "r²SCAN+rVV10 can choose the wrong magnetic order, or give one to a crystal that really has none.", "The moment on Ce is the spin alone, without the orbital moment, which opposes the spin and is usually larger."], "caution": "Some of these results are doubtful; see the notes after them.", "structure": {"cell": {"a": 4.317, "b": 14.31, "c": 11.594}, "sites": [["Ba", "4c", 0, 0.2321, 0.25], ["Ce", "4a", 0, 0, 0], ["Cu", "4c", 0, 0.528, 0.25], ["Te", "4c", 0, 0.9193, 0.25], ["Se", "8f", 0, 0.3707, 0.5773]], "relaxed_in": "r²SCAN+rVV10", "before_relaxation": {"source": "a calculated one from the Open Quantum Materials Database", "space_group": "Cmcm", "cell": {"a": 4.341, "b": 14.685, "c": 11.675}, "sites": [["Ba", "4c", 0, 0.2304, 0.25], ["Ce", "4a", 0, 0, 0], ["Cu", "4c", 0, 0.5257, 0.25], ["Te", "4c", 0, 0.9156, 0.25], ["Se", "8f", 0, 0.3723, 0.5788]]}}, "values": {"formation_energy_eV_per_atom": -1.693, "energy_above_hull_meV_per_atom": 21, "cohesive_energy_eV_per_atom": 4.79, "band_gap_eV": 0.62, "gap_is_direct": false, "least_direct_gap_eV": 0.63, "density_g_per_cm3": 5.81, "volume_Å3_per_atom": 29.84, "magnetic_order": "antiferromagnetic", "kind_of_order_is_decided_in_this_method": false, "net_moment_μB_per_formula_unit": 0.0, "formation_energy_with_spin_orbit_eV_per_atom": -1.688, "band_gap_with_spin_orbit_eV": 0.58, "dimensions_of_bonding": 3, "is_polar": false, "nearest_neighbours_Å": {"Cu–Se": 2.47, "Cu–Te": 2.66, "Ce–Se": 2.98, "Ba–Se": 3.29}, "neighbours": {"Ba": "4 Se at 3.29 Å and 2 Te at 3.44 Å [BaSe₄Te₂ trigonal prism]", "Ce": "4 Se at 2.98 Å and 2 Te at 3.12 Å [CeSe₄Te₂ octahedron]", "Cu": "2 Se at 2.47 Å and 2 Te at 2.66 Å [CuSe₂Te₂ tetrahedron]", "Te": "2 Cu at 2.66 Å (108° apart), 2 Ce at 3.12 Å and 2 Ba at 3.44 Å", "Se": "1 Cu at 2.47 Å, 2 Ce at 2.98 Å and 2 Ba at 3.29 Å"}, "shortest_distances_of_other_pairs_Å": {"Ba–Cu": 3.63, "Ce–Cu": 3.64}, "lowest_mixture_of_other_formulas": [{"formula": "BaCeCuSe3", "space_group": "Pnma", "share_of_atoms": 0.667, "formation_energy_eV_per_atom": -1.835, "structure_is_by_analogy": true}, {"formula": "BaCeCuTe3", "space_group": "Cmcm", "share_of_atoms": 0.333, "formation_energy_eV_per_atom": -1.471, "structure_is_by_analogy": true}], "energy_above_that_mixture_meV_per_atom": 21}, "notes_on_the_results": {"notes": ["Through its 2 Te and 4 Se, Ba shares faces with 2 Ba, edges with 2 Ce and 3 Cu, and corners with 8 Ce and 2 Cu. Through its 2 Te and 4 Se, Ce shares edges with 2 Ba, 2 Ce and 4 Cu, and corners with 8 Ba and 2 Ce (Ce–Te–Ce 137°). Through its 2 Te and 2 Se, Cu shares edges with 3 Ba and 4 Ce, and corners with 2 Ba and 2 Cu (Cu–Te–Cu 108°).", "The formation energy is relative to bcc Ba, fcc Ce, fcc Cu, trigonal Te and trigonal Se.", "The magnetic order is undecided, since the states that were compared may fill their orbitals differently."], "on_the_method": {"known_error": "On compounds with a large volume per atom in our tests, it missed measured formation enthalpies by 0.06 eV per atom and volumes by 1.7% on average. Its competing phases and elements may have used any of our builds. Put on one zero, their energies agreed within 0.13 meV per atom in nine of ten, but about one magnetic run in fifty ended in another state."}}, "run_times": {"relaxation_and_ground_state": ["The learned potential PET-MAD, first guess at the structure, which DFT may not use (12 atoms): 11 s on 4 vCPUs (AMD EPYC).", "r²SCAN+rVV10 single point, 3 runs (12 atoms, spin-polarised): from 69 s (24 k-points) to 81 s (48 k-points, light settings) on 4 vCPUs (AMD EPYC), summing to 3.7 min.", "r²SCAN+rVV10 single point, 14 runs (spin-polarised): from 48 s (12 atoms, 128 k-points, light settings) to 11 min (24 atoms, 24 k-points, light settings) on 16 vCPUs (Intel Xeon), summing to 66 min.", "r²SCAN+rVV10 relaxation (12 atoms, 81 k-points, spin-polarised, 6 steps): 3.6 min on 16 vCPUs (Intel Xeon).", "r²SCAN+rVV10 single point (12 atoms, 48 k-points, light settings): 10 s on 4 vCPUs (AMD EPYC).", "r²SCAN+rVV10 single point with band energies, 3 runs (24 atoms, spin-polarised): from 3.3 min (20 k-points, bands at 15 k-points) to 7.8 min (72 k-points, bands at 86 k-points) on 16 vCPUs (Intel Xeon), summing to 18 min.", "r²SCAN+rVV10+SOC single point with band energies (24 atoms, 20 k-points, bands at 15 k-points): 37 min on 16 vCPUs (Intel Xeon).", "Together these used 34 vCPU-hours."]}}